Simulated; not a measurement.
{"formula": "NaCaB5O6(OH)6·5H2O", "space_group": "P-1", "property": "relaxed structure and ground state", "method": {"name": "PBE", "program": "dft", "in_general": "The crystal is relaxed with density functional theory in a plane-wave PAW code, using PBE, a GGA functional, with spin. DFT starts from a learned potential's guess (PET-MAD or PET-OMat) where that lies near the starting structure, and from the starting structure too where the guess goes far. A few collinear magnetic orders are tried wherever a moment survives, and the relaxation keeps the starting symmetry unless such an order lowers it. All this is at 0 K, for perfectly ordered crystals, without zero-point energy, spin–orbit coupling, a Hubbard U or long-range dispersion forces."}, "values": {"volume_Å3_per_atom": 8.77, "density_g_per_cm3": 1.92, "formation_energy_eV_per_atom": -1.637, "band_gap_eV": 5.11, "least_direct_gap_eV": 5.15, "magnetic_order": "none"}, "structure": {"cell": {"a": 6.712, "b": 8.892, "c": 12.968, "alpha": 104.9, "beta": 90.23, "gamma": 109.5}, "sites": [["Na", "2i", 0.2437, 0.4703, 0.0008], ["Ca", "2i", 0.3036, 0.1413, 0.5242], ["H", "2i", 0.0296, 0.787, 0.5524], ["H", "2i", 0.0924, 0.5786, 0.8389], ["H", "2i", 0.0772, 0.0802, 0.7073], ["H", "2i", 0.1024, 0.095, 0.9204], ["H", "2i", 0.1258, 0.1476, 0.1093], ["H", "2i", 0.1166, 0.3923, 0.3224], ["H", "2i", 0.1378, 0.8215, 0.819], ["H", "2i", 0.1858, 0.4278, 0.6295], ["H", "2i", 0.305, 0.0714, 0.7267], ["H", "2i", 0.3397, 0.1879, 0.9723], ["H", "2i", 0.2837, 0.5853, 0.4794], ["H", "2i", 0.3235, 0.7994, 0.091], ["H", "2i", 0.3301, 0.7927, 0.9655], ["H", "2i", 0.4299, 0.5314, 0.6423], ["H", "2i", 0.3986, 0.361, 0.8025], ["H", "2i", 0.4956, 0.4461, 0.1798], ["B", "2i", 0.1007, 0.6529, 0.2291], ["B", "2i", 0.2155, 0.7674, 0.4259], ["B", "2i", 0.2101, 0.1875, 0.2728], ["B", "2i", 0.3281, 0.9504, 0.2983], ["B", "2i", 0.4311, 0.8244, 0.7719], ["O", "2i", 0.0019, 0.4794, 0.86], ["O", "2i", 0.0588, 0.1162, 0.1722], ["O", "2i", 0.0715, 0.8405, 0.494], ["O", "2i", 0.0864, 0.6308, 0.3305], ["O", "2i", 0.1512, 0.3125, 0.3515], ["O", "2i", 0.1913, 0.1859, 0.981], ["O", "2i", 0.2109, 0.8002, 0.2092], ["O", "2i", 0.204, 0.0609, 0.3272], ["O", "2i", 0.2307, 0.1429, 0.7086], ["O", "2i", 0.2464, 0.764, 0.8199], ["O", "2i", 0.3207, 0.4303, 0.5988], ["O", "2i", 0.3355, 0.7045, 0.4888], ["O", "2i", 0.3737, 0.9025, 0.3934], ["O", "2i", 0.3906, 0.7663, 0.0246], ["O", "2i", 0.4307, 0.2623, 0.2397], ["O", "2i", 0.4686, 0.9668, 0.7417], ["O", "2i", 0.4804, 0.4651, 0.8561]], "relaxed_in": "PBE", "starting_structure": "a measured one from the Crystallography Open Database", "before_relaxation": {"space_group": "P-1", "cell": {"a": 6.678, "b": 8.816, "c": 12.87, "alpha": 104.98, "beta": 90.36, "gamma": 109.05}, "sites": [["Na", "2i", 0.2438, 0.4774, 0.0015], ["Ca", "2i", 0.3042, 0.1422, 0.5256], ["H", "2i", 0.025, 0.807, 0.545], ["H", "2i", 0.078, 0.555, 0.842], ["H", "2i", 0.088, 0.092, 0.718], ["H", "2i", 0.113, 0.12, 0.931], ["H", "2i", 0.122, 0.134, 0.127], ["H", "2i", 0.128, 0.379, 0.331], ["H", "2i", 0.147, 0.811, 0.813], ["H", "2i", 0.229, 0.439, 0.627], ["H", "2i", 0.285, 0.086, 0.73], ["H", "2i", 0.294, 0.192, 0.973], ["H", "2i", 0.302, 0.603, 0.478], ["H", "2i", 0.336, 0.798, 0.078], ["H", "2i", 0.338, 0.809, 0.979], ["H", "2i", 0.418, 0.513, 0.634], ["H", "2i", 0.421, 0.392, 0.816], ["H", "2i", 0.487, 0.445, 0.165], ["B", "2i", 0.1005, 0.6536, 0.23], ["B", "2i", 0.2166, 0.7656, 0.4263], ["B", "2i", 0.2179, 0.1891, 0.276], ["B", "2i", 0.3315, 0.9494, 0.2998], ["B", "2i", 0.4276, 0.8263, 0.7697], ["O", "2i", 0.0025, 0.4776, 0.8597], ["O", "2i", 0.0631, 0.1132, 0.1772], ["O", "2i", 0.0735, 0.842, 0.4932], ["O", "2i", 0.0888, 0.6299, 0.3308], ["O", "2i", 0.1639, 0.3183, 0.3531], ["O", "2i", 0.185, 0.1925, 0.9794], ["O", "2i", 0.2071, 0.8015, 0.211], ["O", "2i", 0.216, 0.065, 0.3323], ["O", "2i", 0.224, 0.1462, 0.7106], ["O", "2i", 0.2405, 0.7617, 0.813], ["O", "2i", 0.3302, 0.4293, 0.6021], ["O", "2i", 0.3317, 0.7008, 0.4915], ["O", "2i", 0.3792, 0.8976, 0.3934], ["O", "2i", 0.3893, 0.7748, 0.0235], ["O", "2i", 0.4333, 0.2591, 0.2398], ["O", "2i", 0.4664, 0.9711, 0.7424], ["O", "2i", 0.487, 0.4707, 0.8586]]}}, "measured": ["Measured at an unlisted temperature: a = 6.678 Å, b = 8.816 Å, c = 12.870 Å, α = 104.98°, β = 90.36° and γ = 109.05° (Ghose et al., American Mineralogist 63, 160, 1978; COD 9000600). The relaxed volume is 1.9% larger. In the measured cell, the relaxed fractional coordinates put every atom but H within 0.10 Å of its measured place, and every H within 0.32 Å. A measured place of H is often rough, above all where it was found with X-rays, which hardly see H and put it too near the atom that it is bonded to."], "notes_on_the_results": {"notes": ["Relaxed NaCaB₅O₆(OH)₆·5H₂O: space group P-1, 80 atoms in the primitive cell, 8.77 Å³ per atom, 1.92 g/cm³", "Neighbours: Na has 6 O at 2.38 to 2.51 Å [NaO₆ octahedron, angles 82 to 107°]. Ca has 8 O at 2.38 to 2.60 Å. H1, H3, H4, H5, H8, H13, H14, H15 and H16 have 1 O at 0.98 to 0.99 Å, and face 1 O at 1.81 to 2.00 Å (O–H···O 155 to 175°). H2, H7, H9, H10 and H12 have 1 O at 0.99 to 1.02 Å, and face 1 O at 1.59 to 1.72 Å (O–H···O 163 to 172°). H6 has 1 O at 0.97 Å, and faces 1 O at 2.17 Å (O–H···O 155°). H11 has 1 O at 0.97 Å, and faces 1 O at 2.38 Å (O–H···O 130°). B1 and B5 have 3 O at 1.36 to 1.40 Å. B2, B3 and B4 have 4 O at 1.46 to 1.52 Å. O1 has 1 H at 0.99 Å, 1 B at 1.39 Å and 2 Na at 2.47 and 2.51 Å. O2, O5 and O10 have 1 H at 0.97 to 1.02 Å and 1 B at 1.40 to 1.51 Å. O3 has 1 H at 0.99 Å, 1 B at 1.51 Å and 2 Ca at 2.53 and 2.59 Å. O4, O7, O15 and O16 have 2 B at 1.36 to 1.52 Å (120 to 122° apart). O6 and O14 have 2 H at 0.98 to 1.00 Å (106 to 110° apart) and 1 Na at 2.38 to 2.42 Å. O8 has 2 B at 1.46 and 1.47 Å (123° apart) and 1 Ca at 2.49 Å. O9 and O11 have 2 H at 0.98 to 1.00 Å (105 to 106° apart) and 1 Ca at 2.44 to 2.47 Å. O12 has 1 H at 0.97 Å, 1 B at 1.47 Å and 1 Ca at 2.38 Å. O13 has 2 B at 1.47 Å (121° apart) and 2 Ca at 2.54 and 2.60 Å. O17 has 2 H at 0.98 and 0.99 Å (106° apart) and 2 Na at 2.43 and 2.46 Å (Na–O–Na 85°). The shortest Na–Na distance is 3.30 Å and Ca–Ca 3.96 Å.", "The strongest bonds, judged by their lengths, form layers, and the shortest contact between those is H–O at 1.71 Å. Between atoms other than H it is O–O at 2.70 Å.", "DFT ends in this structure both from the starting structure and from a learned potential's guess.", "Formation energy: −1.637 eV per atom, from bcc Na (space group Im-3m), fcc Ca (space group Fm-3m), H₂ molecules, α-rhombohedral B (space group R-3m) and O₂ molecules.", "Magnetism: no moments survive from a start with parallel spins.", "Band gap (PBE): 5.11 eV, indirect, from the zone-boundary point k = (0, 0.5, −0.5) to Γ. The least direct gap is 5.15 eV, at Γ. Here k is in the reciprocal axes of the conventional cell."]}, "run_times": {"this_calculation": ["The learned potential PET-MAD, first guess at the structure, which DFT may not use (80 atoms): 41 s on 4 vCPUs (AMD EPYC).", "PBE single point, 2 runs (80 atoms, 18 k-points, spin-polarised): 16 to 23 s each on 16 vCPUs.", "PBE relaxation, 3 runs (80 atoms): from 25 s (12 k-points, 11 steps) to 37 s (64 k-points, 2 steps) on 16 vCPUs (AMD EPYC), summing to 94 s.", "PBE single point with band energies, 2 runs (80 atoms, 18 k-points): 24 s (bands at 36 k-points) and 59 s (bands at 94 k-points) on 16 vCPUs.", "Together these used 60 vCPU-minutes."]}}